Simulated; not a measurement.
{"formula": "WFeRu2", "space_group": "P4/mmm", "property": "optical response and colour of a metal", "method": {"name": "r²SCAN", "program": "dft", "known_error": "In our tests on 21 metals, its reflectance near 633 nm missed the measured one by 4 percentage points in the median, but by 19 to 28 in copper, TiN and AuAl₂, and in an earlier test by 38 in VN."}, "notes": ["The spectrum is that of independent particles, without local fields or spin–orbit coupling. The free electrons' damping isn't calculated, but taken as 0.1 eV. The transitions between bands are smeared by 0.1 eV, and their lifetimes, which would smooth peaks and dips, are left out.", "A reflectance is a flat surface's at normal incidence, and the colour is that of its mirror reflection in daylight. They and ε are means over polarisations. The film is free-standing and has that mean ε, and the sunlight is AM1.5G. The sphere is far smaller than the wavelength, and a value for a range is a mean over photon energy. The dip is the lowest clear local minimum from 390 to 750 nm, and its place is only rough.", "These are the figures of the magnetic order that is given, and can change much with that order. The plasma energy and colour can be far off if the moments are false.", "The lowest plasmon is taken as the first energy at which ε₁ rises through zero with an ε₂ under 2, or under 5 if that zero is sharp. The strongest peak of energy loss can lie far higher. Over 8 eV ε₁ often grazes zero, so the plasmon can be many eV wide, and another zero could have counted. Its energy hasn't been tested against measurement.", "The remaining notes are on the crystal's structure and ground state.", "r²SCAN puts the magnetic metals Cr, Fe and Co too low in energy beside many of their compounds, so one that has been made can seem unstable, most of all where that element is among its competing phases.", "r²SCAN can give a metal moments that are too large, or that the real one lacks, and can choose the wrong order."], "caution": "The crystal's structure or ground state is in some doubt; see the notes after the results.", "values": {"unscreened_plasma_energy_of_free_electrons_eV": 4.92, "least_unscreened_plasma_energy_over_polarisations_eV": 4.53, "polarisation_of_plasmon_and_onset": "across c", "lowest_plasmon_eV": 10.09, "interband_onset_eV": null, "reflectance_percent": {"450 nm": 63, "550 nm": 65, "633 nm": 65, "650 nm": 65}, "permittivity_at_633_nm": {"ε1": 1.6, "ε2": 44}, "dip_in_reflectance": {"wavelength_nm": 480, "reflectance_percent": 62}, "interband_ε2": {"0.5 eV": 87, "0.75 eV": 61, "1 eV": 53, "1.25 eV": 48, "1.5 eV": 48, "2 eV": 43, "3 eV": 32, "5 eV": 11}, "colour_CIELAB": {"L*": 84, "a*": 0, "b*": 1, "C*": 1}, "sunlight_absorbed_by_an_opaque_piece_percent": 33, "daylight_through_a_10_nm_film_percent": 9, "width_of_hyperbolic_range_eV": 0.0, "absorption_of_a_small_sphere_in_water_um2_per_um3": {"400 to 700 nm": 7.2, "700 to 1350 nm": 2.8}, "mean_interband_ε2_from_800_to_2500_nm": 57}, "structure": {"cell": {"a": 3.921, "c": 3.563}, "sites": [["W", "1a", 0, 0, 0], ["Fe", "1c", 0.5, 0.5, 0], ["Ru", "2e", 0, 0.5, 0.5]], "relaxed_in": "r²SCAN", "starting_structure": "a calculated one from the Alexandria database"}, "ground_state": {"method": "r²SCAN", "program": "dft", "energy_above_hull_meV_per_atom": 104, "magnetic_order": "antiferromagnetic"}, "notes_on_the_results": {"notes": ["The free electrons' plasma energy is 4.92 eV (5.1 across c and 4.5 along c). The plasmon is given for light polarised across c, where the crystal conducts best. That polarisation's ε₁ first rises through zero at 1.06 eV, but with an ε₂ of 53 that is too damped to count as a plasmon. The lowest zero that is sharp, or has little loss, is the plasmon at 10.09 eV.", "For light polarised across c, the ε₂ of the transitions between bands is already over 1 at 0.3 eV, the lowest energy that is looked at, so no onset is given. A clear window, in which it stays under 1 just above the plasmon, is looked for only where the plasmon lies under 5 eV.", "At 633 nm, by axis, ε is 3.0 + 44i across c and −1.0 + 43i along c.", "The absorption of a small sphere of it in water has no strong, clear peak between 0.5 and 5 eV, but rises to 39 μm² per μm³ by 5 eV. The sphere's plasmon needs ε₁ near −3.5 and a small ε₂.", "From 2.06 eV to 2.53 eV, ε₁ is negative for one polarisation and positive for another, and that is the widest of several such stretches. But to count as hyperbolic it has to be larger in size than ε₂ in both, and no such range is 0.05 eV wide. Within that stretch it comes nearest at 2.28 eV, where ε is −8.2 + 38i across c and 5.2 + 39i along c.", "The remaining notes are on the crystal's structure and ground state.", "Against the structure on which the magnetic orders were first compared, the lowest one's relaxation strains the crystal by up to 3.5%."]}, "run_times": {"this_property": ["r²SCAN single point with independent-particle optics (8 atoms, 1,872 k-points, 468-point k-mesh for the optics, 139 bands, k·p interpolation between the k-points, spin-polarised): 3.5 min on 16 vCPUs (Intel Xeon)."]}}